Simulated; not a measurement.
{"formula": "Na4NpS5", "space_group": "I4/m", "property": "Bader charges", "method": {"name": "r²SCAN, with Bader's analysis of the density", "program": "our DFT code", "known_error": "In our tests on over 100 crystals, our DFT code's and VASP's mean charges of an element differed by 0.01 e in the median, and by about 0.3 e at most, in perchlorates, where our DFT code's match a calculation with all the electrons."}, "notes": ["Sites are numbered by element in the order of the structure's list, and are given only where an element's atoms differ by 0.05 e or more.", "A Bader charge is not an oxidation state: in a salt it's usually smaller, and in an alloy it also counts how the atoms share the space.", "Our own script averages the atoms' charges, and gives any maximum of the density on a bond between two like atoms of a non-metal or metalloid to those atoms.", "The values leave out spin–orbit coupling.", "The remaining notes are on the crystal's structure and ground state.", "A partly filled 5f shell has several states in r²SCAN, and a calculation can end in one that is up to 0.1 eV per atom above the lowest, with another gap and another ranking of the magnetic orders.", "The ground state's moments on neptunium are the spins alone, without the orbital moments that spin–orbit coupling brings. The real moments on neptunium, and their order, may be quite different, or they may vanish.", "r²SCAN puts the filled 5f levels of neptunium too high and the empty ones too low, so the real gap may be much wider than r²SCAN's.", "With spin–orbit coupling a gap in r²SCAN is usually too narrow, so it needn't be nearer the real one than the gap without.", "r²SCAN can choose the wrong magnetic order, or give one to a crystal that really has none."], "values": {"mean_charges_e": {"Na": 0.86, "Np": 2.04, "S": -1.1}, "charges_of_unlike_sites_e": {"S1": -1.16, "S2": -1.08}, "mean_basin_volumes_Å3": {"Na": 9.1, "Np": 17.7, "S": 33.5}}, "structure": {"cell": {"a": 8.967, "c": 5.512}, "sites": [["Na", "8h", 0.2004, 0.3989, 0], ["Np", "2a", 0, 0, 0], ["S", "2b", 0, 0, 0.5], ["S", "8h", 0.0825, 0.7329, 0]], "relaxed_in": "r²SCAN", "starting_structure": "a calculated one from the Alexandria database"}, "ground_state": {"method": "r²SCAN", "program": "our DFT code", "energy_above_hull_meV_per_atom": 73, "magnetic_order": "antiferromagnetic"}, "run_times": {"this_property": ["Our DFT code, r²SCAN single point with Bader charges (20 atoms, 128 k-points, spin-polarised): 82 s on 16 vCPUs (Intel Xeon)."]}}